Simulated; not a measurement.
{"formula": "CaSn5", "space_group": "Immm", "property": "relaxed structure and formation energy", "method": {"name": "r²SCAN", "program": "dft", "known_error": "On alloys and other crystals with few anions or none in our tests, it missed measured formation enthalpies by 0.05 eV per atom and volumes by 1.5% on average. Its competing phases and elements may have used any of our builds. Put on one zero, their energies agreed within 0.13 meV per atom in nine of ten, but about one magnetic run in fifty ended in another state."}, "notes": ["A learned potential took the relaxation's first steps, and DFT finished it. No distortion of lower symmetry was looked for, except any that an order of spins or orbitals brings, so the crystal may be unstable against one.", "The values with spin–orbit coupling rest on a further run, with no atom moved. All the others leave it out.", "The hull is built from a list of measured and predicted phases of these elements, in the same method. Most of those were relaxed by a learned potential and then loosely by DFT, which in a few left the potential's cell as it was.", "The states at the Fermi level are averaged over about 0.1 eV.", "A label such as Sn1 counts that element's sites, in the structure's order.", "The formation energy is relative to fcc Ca and grey Sn.", "r²SCAN puts grey tin, the reference for Sn, about 0.1 eV per atom too far below white tin, the metal (against the real difference in Mehl et al., arXiv:2010.07168). So a metal's formation energy can be about 0.1 eV too high for each Sn atom, as our fit to measured intermetallics also finds, with a wide scatter. That changes its energy above the hull only where elemental Sn is a competing phase."], "structure": {"cell": {"a": 4.472, "b": 6.825, "c": 11.052}, "sites": [["Ca", "2a", 0, 0, 0], ["Sn", "2d", 0.5, 0, 0.5], ["Sn", "8l", 0, 0.219, 0.3387]], "relaxed_in": "r²SCAN", "before_relaxation": {"source": "a calculated one from the Alexandria database", "space_group": "Immm", "cell": {"a": 4.52, "b": 6.8, "c": 11.071}, "sites": [["Ca", "2a", 0, 0, 0], ["Sn", "2d", 0.5, 0, 0.5], ["Sn", "8l", 0, 0.225, 0.34]]}}, "values": {"formation_energy_eV_per_atom": -0.176, "energy_above_hull_meV_per_atom": 98, "cohesive_energy_eV_per_atom": 3.24, "band_gap_eV": 0.0, "states_at_fermi_level_per_eV_per_atom": 0.41, "unenhanced_sommerfeld_coefficient_mJ_per_K2_per_mol_of_atoms": 0.97, "density_g_per_cm3": 6.24, "volume_Å3_per_atom": 28.11, "magnetic_order": "none", "formation_energy_with_spin_orbit_eV_per_atom": -0.176, "band_gap_with_spin_orbit_eV": 0.0, "states_at_fermi_level_with_spin_orbit_per_eV_per_atom": 0.41, "dimensions_of_bonding": 3, "is_polar": false, "nearest_neighbours_Å": {"Sn–Sn": 2.99, "Ca–Sn": 3.41}, "neighbours": {"Ca": "14 Sn (2 at 3.41, 8 at 3.44 and 4 at 4.03 Å)", "Sn1": "8 Sn at 3.23 Å and 2 Ca at 3.41 Å", "Sn2": "7 Sn at 2.99 to 3.84 Å and 3 Ca (2 at 3.44 and 1 at 4.03 Å)"}, "lowest_mixture_of_other_formulas": [{"formula": "CaSn2", "space_group": "R-3m", "share_of_atoms": 0.5, "formation_energy_eV_per_atom": -0.548, "structure_is_by_analogy": true}, {"formula": "Sn", "share_of_atoms": 0.5}], "energy_above_that_mixture_meV_per_atom": 98}, "notes_on_the_results": {"notes": ["Another structure of this formula, one built by analogy with a form of BaSn₅, in space group P6/mmm, lies 25 meV per atom above the crystal.", "No moments survive from a start with parallel spins."]}, "run_times": {"relaxation_and_ground_state": ["The learned potential PET-MAD, first guess at the structure, which DFT may not use (6 atoms): 9 s on 4 vCPUs (Intel Xeon).", "r²SCAN single point, 4 runs (6 atoms): from 5 s (192 k-points, light settings) to 21 s (192 k-points, spin-polarised, light settings) on 4 vCPUs, summing to 51 s.", "r²SCAN relaxation (6 atoms, 240 k-points, 5 steps): 33 s on 4 vCPUs (Intel Xeon).", "r²SCAN single point with band energies (6 atoms, 300 k-points, bands at 233 k-points): 13 s on 16 vCPUs (Intel Xeon).", "r²SCAN single point with density of states (6 atoms, 135 k-points, 1,080-point k-mesh for the density of states): 15 s on 4 vCPUs (Intel Xeon).", "r²SCAN+SOC single point with density of states (6 atoms, 135 k-points, 1,080-point k-mesh for the density of states): 27 s on 16 vCPUs (Intel Xeon).", "Together these used 18 vCPU-minutes."]}}